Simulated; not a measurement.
{"formula": "U2Ta3Ge4", "space_group": "Pnma", "property": "electric field gradients and quadrupole couplings", "method": {"name": "r²SCAN", "program": "dft", "known_error": "In our tests on 74 crystals, none a known magnet or with a U, 83 quadrupole couplings lay typically 10% from the measured ones, but small ones can be far off, and in four salts with nearly degenerate d orbitals Fe's Mössbauer splittings were mostly 1.6 to 3 times too large."}, "notes": ["The gradients are for atoms at rest. Vzz is the tensor's principal value of largest size. A coupling is the size of eQVzz/h, for the isotope's tabulated quadrupole moment Q (Stone, IAEA, INDC(NDS)-0833, 2021). A site's number counts its element's sites in the structure's order.", "Spin–orbit coupling is left out, which can move the gradients at and beside U and Ta. In our tests it moved some heavy elements' by next to nothing, and Bi's in Bi₂Se₃ by over half.", "The gradients are those of the magnetic state, whose order, uneven filling of the orbitals or slight distortion can give a site a gradient or an asymmetry that the structure's symmetry forbids. Where it makes a site's atoms differ, the largest is given. An NQR line leaves out the hyperfine field of that order, which would split it.", "The remaining notes are on the crystal's structure and ground state.", "A partly filled 5f shell has several states in r²SCAN, and a calculation can end in one that is up to 0.1 eV per atom above the lowest, with another gap and another ranking of the magnetic orders. In our tests, r²SCAN's volumes for metals with moments on uranium ran from 4% too small to 7% too large.", "DFT can miss strong correlation in the 5f bands of uranium, so the real states at the Fermi level may be quite different.", "r²SCAN can give a metal moments that are too large, or that the real one lacks, and can choose the wrong order."], "caution": "Some of these results are doubtful; see the notes after them.", "structure": {"cell": {"a": 7.017, "b": 13.503, "c": 7.18}, "sites": [["U", "8d", 0.006, 0.0924, 0.168], ["Ta", "4c", 0.1665, 0.25, 0.507], ["Ta", "8d", 0.1611, 0.6254, 0.33], ["Ge", "4c", 0.0411, 0.25, 0.8724], ["Ge", "4c", 0.3064, 0.25, 0.1367], ["Ge", "8d", 0.1701, 0.0446, 0.5404]], "relaxed_in": "r²SCAN", "starting_structure": "a calculated one from the Materials Project"}, "values": {"sites": {"U": {"Vzz_1e21_V_per_m2": null}, "Ta1": {"Vzz_1e21_V_per_m2": 3.94, "asymmetry": 0.08, "isotope": "181Ta", "quadrupole_coupling_size_MHz": 302, "highest_NQR_line_MHz": 64.7}, "Ta2": {"Vzz_1e21_V_per_m2": 8.8, "asymmetry": 0.5, "isotope": "181Ta", "quadrupole_coupling_size_MHz": 674, "highest_NQR_line_MHz": 141}, "Ge1": {"Vzz_1e21_V_per_m2": 6.07, "asymmetry": 0.31, "Vzz_axis": "towards a neighbouring Ge", "isotope": "73Ge", "quadrupole_coupling_size_MHz": 28.8, "highest_NQR_line_MHz": 4.76}, "Ge2": {"Vzz_1e21_V_per_m2": 9.78, "asymmetry": 0.14, "Vzz_axis": "towards a neighbouring Ge", "isotope": "73Ge", "quadrupole_coupling_size_MHz": 46.3, "highest_NQR_line_MHz": 7.71}, "Ge3": {"Vzz_1e21_V_per_m2": 6.64, "asymmetry": 0.52, "Vzz_axis": "towards a neighbouring Ge", "isotope": "73Ge", "quadrupole_coupling_size_MHz": 31.5, "highest_NQR_line_MHz": 5.13}}}, "ground_state": {"method": "r²SCAN", "program": "dft", "energy_above_hull_meV_per_atom": 0, "magnetic_order": "antiferromagnetic"}, "notes_on_the_results": {"notes": ["In 10²¹ V/m², Vzz comes out as +12.0 (asymmetry 0.72) at U. That isn't given as a value, since the f shell may be partly filled, and this calculation can't be relied on for which of its orbitals are filled.", "By Löwdin's projections, Ge1's p orbital along the axis of Vzz holds 0.92 electrons, and the two across it 1.04 each on average; Ge2's p orbital along the axis of Vzz holds 0.84 electrons, and the two across it 1.02 each on average; Ge3's p orbital along the axis of Vzz holds 0.89 electrons, and the two across it 1.02 each on average. These counts move charge from anions to cations, so they compare only between sites with like neighbours, and to about 0.03 electron. In our tests an imbalance of under 0.2 electron followed the gradient poorly.", "At Ta1 and Ta2, a coarser mesh of k-points may change the gradient by up to a quarter, or by 0.04 × 10²¹ V/m² where it is small.", "The remaining notes are on the crystal's structure and ground state.", "The ground state's moments on uranium are the spins alone, without the orbital moments that spin–orbit coupling brings. The real moments on uranium, and their order, may be quite different, and in many such metals they vanish."]}, "run_times": {"this_property": ["r²SCAN single point with electric field gradients, 2 runs (36 atoms, spin-polarised): 10 min (72 k-points) and 14 min (150 k-points) on 16 vCPUs (Intel Xeon).", "r²SCAN single point (36 atoms, 144 k-points, spin-polarised): 24 min on 16 vCPUs (Intel Xeon).", "Together these used 13 vCPU-hours."]}}